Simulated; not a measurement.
{"material": "amorphous Co₆₃B₂₇W₁₀", "nominal_atomic_percent": {"B": 27.0, "Co": 63.0, "W": 10.0}, "how_its_cells_were_made": "The learned potential PET-OMat-S 1.0 cooled 4 melts of about 100 atoms (starting temperature 3300 to 3900 K) at 92 to 110 K/ps, with its pressure corrected to DFT's, to 45% of their starting temperature, and then to 300 K in a few ps. VASP, in r²SCAN at one k-point, with collinear spin from a ferromagnetic start, then relaxed each glass's atoms and volume at 0 K. So fast a quench leaves more disorder than a real glass has, and the composition may really crystallise or unmix.", "cell": "Number 3 of 3. One cell's values scatter about the glass's.", "atoms_in_the_cell": {"B": 27, "Co": 63, "W": 10}, "structure": {"method": "A learned potential's quench, relaxed in r²SCAN by VASP.", "cubic_cell_side_angstrom": 9.938, "positions_angstrom": {"B": [[3.4, 9.32, 5.97], [0.23, 8.98, 8.97], [2.2, 7.12, 2.86], [2.55, 5.38, 2.38], [0.28, 2.56, 3.45], [3.2, 3.7, 9.5], [3.66, 7.86, 7.53], [8.42, 2.41, 1.01], [1.38, 4.04, 2.99], [7.04, 6.44, 9.29], [2.02, 8.02, 6.41], [7.78, 1.09, 8.11], [0.29, 4.87, 0.14], [6.12, 5.14, 0.25], [1.27, 8.07, 0.38], [1.86, 4.54, 6.02], [5.72, 9.92, 3.23], [9.11, 6.12, 4.57], [9.37, 9.62, 5.53], [6.12, 5.65, 2.19], [5.73, 1.87, 0.56], [6.6, 8.46, 6.59], [6.21, 3.63, 6.26], [2.96, 0.34, 1.44], [3.56, 4.62, 5.14], [4.84, 8.58, 4.04], [1.05, 0.99, 3.79]], "Co": [[6.6, 4.65, 8.02], [1.94, 2.67, 4.8], [3.45, 3.69, 3.27], [5.74, 2.03, 7.39], [9.85, 4.19, 4.52], [6.68, 6.71, 4.57], [1.59, 4.84, 8.42], [1.89, 5.61, 4.29], [8.2, 4.67, 0.26], [6.18, 0.41, 9.11], [9.69, 3.69, 1.87], [7.66, 6.64, 1.28], [3.71, 8.41, 2.29], [7.32, 2.59, 9.31], [3.9, 1.26, 9.15], [0.33, 5.97, 6.37], [3.89, 2.42, 1.29], [6.29, 8.16, 2.61], [2.66, 6.65, 0.8], [7.77, 0.02, 3.88], [8.04, 8.86, 8.23], [8.53, 7.64, 3.28], [1.35, 9.17, 2.67], [4.87, 7.77, 5.87], [4.78, 9.66, 7.44], [8.01, 2.6, 3.18], [8.04, 5.13, 3.07], [9.46, 1.65, 5.11], [1.42, 9.89, 5.43], [3.19, 1.35, 6.58], [1.94, 4.15, 0.94], [8.83, 0.73, 9.77], [2.92, 6.21, 6.45], [0.52, 7.72, 4.55], [2.84, 8.08, 4.53], [6.81, 8.58, 0.31], [1.93, 2.23, 8.64], [6.95, 2.14, 5.09], [4.53, 2.65, 5.18], [7.84, 4.83, 5.67], [8.14, 2.76, 7.01], [5.71, 7.58, 8.25], [0.18, 8.31, 7.04], [1.9, 7.25, 8.45], [7.19, 0.81, 1.68], [0.6, 3.23, 6.81], [9.85, 2.93, 9.42], [5.18, 6.98, 0.89], [7.58, 0.29, 6.33], [5.27, 5.43, 6.16], [7.78, 6.64, 7.36], [6.51, 3.55, 1.52], [2.22, 9.59, 7.83], [4.97, 0.19, 1.33], [1.81, 1.98, 2.17], [4.32, 4.8, 1.31], [8.3, 8.02, 5.59], [5.13, 3.46, 9.38], [9.04, 4.65, 7.98], [1.38, 0.23, 0.22], [9.58, 1.05, 2.21], [5.49, 1.96, 3.07], [5.39, 0.32, 5.26]], "W": [[4.32, 6.32, 3.54], [0.32, 6.22, 2.05], [9.51, 6.79, 9.21], [0.05, 0.9, 7.54], [3.41, 0.63, 3.72], [9.16, 8.71, 1.17], [3.61, 3.67, 7.27], [3.65, 8.7, 9.71], [5.94, 4.23, 3.97], [4.07, 5.84, 8.79]]}}, "density": {"method": "The volume that VASP's r²SCAN gave after the learned potential's quench.", "known_error": "Against 31 measured amorphous metals it was 3% high on average, and its root-mean-square error in a change was 9%.", "g_per_cm3": 9.88}}